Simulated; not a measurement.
{"formula": "ZrPt5Au2", "space_group": "Fmmm", "property": "plasma frequency and Fermi velocity", "method": {"name": "r²SCAN", "program": "The DFT code and BoltzTraP2 26.3.1", "known_error": "In our tests on 28 metals, its plasma frequencies missed the measured ones by 13% in the median and were mostly too high, most of all in the magnets Fe and FeSn, at 1.7 and 2.6 times the measured."}, "notes": ["BoltzTraP2 interpolated the bands from 1763 irreducible k-points. The sums over the Fermi surface are at 300 K, without spin–orbit coupling. The plasma frequency is Drude's, unscreened. All electrons are taken to have one mean free path λ, which isn't calculated. Correlations that make electrons heavier are left out."], "values": {"plasma_frequency_eV": 3.24, "rms_fermi_velocity_1e5_m_per_s": 4.05, "resistivity_times_mean_free_path_1e-16_ohm_m2": 20.7, "lowest_plasma_frequency_eV": 2.62, "highest_plasma_frequency_eV": 3.65, "resistivity_times_mean_free_path_along_best_axis_1e-16_ohm_m2": 17.8, "resistivity_times_mean_free_path_along_worst_axis_1e-16_ohm_m2": 29.7}, "structure": {"cell": {"a": 5.757, "b": 7.84, "c": 11.601}, "sites": [["Zr", "4a", 0, 0, 0], ["Pt", "4b", 0, 0, 0.5], ["Pt", "16j", 0.25, 0.25, 0.1228], ["Au", "8i", 0, 0, 0.254]], "relaxed_in": "r²SCAN", "starting_structure": "a calculated one from the Alexandria database"}, "ground_state": {"method": "r²SCAN", "program": "dft", "energy_above_hull_meV_per_atom": 85, "magnetic_order": "none"}, "notes_on_the_results": {"notes": ["The plasma frequency is 3.65 eV along b, 3.36 along c and 2.62 along a, with a root mean square of 3.24. On their own k-mesh, these sums have 0.40 states per eV and atom at the Fermi level.", "The resistivity times λ is 17.8 × 10⁻¹⁶ Ω m² along b, 18.1 along c and 29.7 along a, with a harmonic mean of 20.7."]}, "run_times": {"this_property": ["r²SCAN single point with band energies (8 atoms, 384 k-points, bands at 102 k-points): 24 s on 4 vCPUs (Intel Xeon).", "r²SCAN single point with band energies, 7 runs (8 atoms, 384 k-points): from 12 s to 34 s (both of those: bands at 320 k-points) on 16 vCPUs, summing to 2.5 min.", "BoltzTraP2, band interpolation and Boltzmann transport, 4 runs (8 atoms, 6 bands): from 4 s (102 irreducible k-points) to 20 s (1,763 irreducible k-points) on 4 vCPUs (AMD EPYC), summing to 37 s.", "Together these used 44 vCPU-minutes."]}}